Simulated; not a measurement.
{"formula": "BaMnAlF7", "space_group": "C2/c", "property": "infrared spectrum", "method": {"name": "r²SCAN+U (U = 1.7 eV on Mn), from the harmonic vibrations at Γ and the Born charges, with those charges from Berry phases, and with the electronic permittivity in HSE06", "program": "dft", "known_error": "In our tests of r²SCAN on 200 measured infrared and Raman lines of 41 crystals, half of the frequencies were within 1.6% and nine in ten within 7%, soft ones worst, but no intensity was compared with a measurement; none of those tests was on a magnet."}, "notes": ["In our tests HSE06's electronic permittivity was 5% below the measured one in MnO, and 7 to 25% below PBEsol+U's in four oxides.", "By symmetry, the optical modes are 28Ag + 29Bg, seen in Raman spectra alone; and 30Au + 30Bu, seen in infrared spectra alone.", "Only a few kinds of bond are examined in naming a mode's motion, so it may also stretch others.", "The lines are at their harmonic, transverse frequencies. Stability away from Γ wasn't calculated. Intensities are areas, averaged over directions and for a mole of the formula as it's written. A relative one has the largest as 100, and is null where symmetry forbids the line. Brackets give the direction of the field that is absorbed. Only the main shares of the kinetic energy are given.", "The remaining notes are on the crystal's structure and ground state.", "In our tests on five chlorides and bromides, the gap in r²SCAN with a U was up to 1.5 eV too narrow. We have tested no fluoride, whose gap may be several eV too narrow.", "r²SCAN+U can choose the wrong magnetic order, or give one to a crystal that really has none."], "caution": "Some of these results are doubtful; see the notes after them.", "structure": {"cell": {"a": 13.701, "b": 5.21, "c": 14.49, "beta": 91.62}, "sites": [["Ba", "8f", 0.19, 0.462, 0.1211], ["Mn", "4a", 0, 0, 0], ["Mn", "4e", 0, 0.9524, 0.25], ["Al", "8f", 0.1193, 0.4926, 0.8751], ["F", "8f", 0.0023, 0.3987, 0.6571], ["F", "8f", 0.063, 0.0724, 0.1293], ["F", "8f", 0.0814, 0.3333, 0.4756], ["F", "8f", 0.1187, 0.2302, 0.302], ["F", "8f", 0.1274, 0.2058, 0.9507], ["F", "8f", 0.1619, 0.2906, 0.7814], ["F", "8f", 0.2435, 0.4475, 0.4116]], "relaxed_in": "r²SCAN+U (U = 1.7 eV on Mn)", "starting_structure": "a calculated one from the Materials Project"}, "values": {"infrared_active_lines": 60, "strongest_line_cm-1": 581, "its_intensity_km_per_mol": 397, "total_intensity_km_per_mol": 2785, "highest_polar_longitudinal_frequency_cm-1": 691, "lines": [{"frequency_cm-1": 39, "symmetry": "Bu (⊥ b)", "relative_intensity": 5, "raman_active": false, "kinetic_energy": "F 52%, Ba 31%"}, {"frequency_cm-1": 46, "symmetry": "Au (∥ b)", "relative_intensity": 1, "raman_active": false, "kinetic_energy": "F 44%, Ba 39%"}, {"frequency_cm-1": 58, "symmetry": "Bg", "relative_intensity": null, "raman_active": true, "kinetic_energy": "Ba 50%, Mn 28%, F 19%"}, {"frequency_cm-1": 58, "symmetry": "Ag", "relative_intensity": null, "raman_active": true, "kinetic_energy": "Ba 53%, F 28%"}, {"frequency_cm-1": 65, "symmetry": "Bg", "relative_intensity": null, "raman_active": true, "kinetic_energy": "F 66%, Ba 30%"}, {"frequency_cm-1": 66, "symmetry": "Ag", "relative_intensity": null, "raman_active": true, "kinetic_energy": "F 59%, Ba 41%"}, {"frequency_cm-1": 67, "symmetry": "Bu (⊥ b)", "relative_intensity": 5, "raman_active": false, "kinetic_energy": "F 57%, Ba 34%"}, {"frequency_cm-1": 72, "symmetry": "Au (∥ b)", "relative_intensity": 0, "raman_active": false, "kinetic_energy": "F 63%, Ba 30%"}, {"frequency_cm-1": 77, "symmetry": "Bg", "relative_intensity": null, "raman_active": true, "kinetic_energy": "Ba 57%, F 37%"}, {"frequency_cm-1": 77, "symmetry": "Bu (⊥ b)", "relative_intensity": 3, "raman_active": false, "kinetic_energy": "Mn 52%, F 31%, Ba 17%"}, {"frequency_cm-1": 83, "symmetry": "Ag", "relative_intensity": null, "raman_active": true, "kinetic_energy": "Ba 75%, F 21%"}, {"frequency_cm-1": 85, "symmetry": "Au (∥ b)", "relative_intensity": 0, "raman_active": false, "kinetic_energy": "Ba 58%, F 29%"}, {"frequency_cm-1": 87, "symmetry": "Bg", "relative_intensity": null, "raman_active": true, "kinetic_energy": "Ba 77%, F 18%"}, {"frequency_cm-1": 98, "symmetry": "Au (∥ b)", "relative_intensity": 11, "raman_active": false, "kinetic_energy": "Ba 54%, F 33%"}, {"frequency_cm-1": 99, "symmetry": "Bu (⊥ b)", "relative_intensity": 11, "raman_active": false, "kinetic_energy": "F 52%, Ba 36%"}, {"frequency_cm-1": 99, "symmetry": "Ag", "relative_intensity": null, "raman_active": true, "kinetic_energy": "Ba 57%, F 35%"}, {"frequency_cm-1": 104, "symmetry": "Ag", "relative_intensity": null, "raman_active": true, "kinetic_energy": "F 42%, Ba 40%"}, {"frequency_cm-1": 107, "symmetry": "Bg", "relative_intensity": null, "raman_active": true, "kinetic_energy": "F 42%, Ba 30%, Mn 23%"}, {"frequency_cm-1": 110, "symmetry": "Bu (⊥ b)", "relative_intensity": 13, "raman_active": false, "kinetic_energy": "F 55%, Ba 28%, Mn 16%"}, {"frequency_cm-1": 117, "symmetry": "Bu (⊥ b)", "relative_intensity": 14, "raman_active": false, "kinetic_energy": "Mn 44%, F 42%"}, {"frequency_cm-1": 119, "symmetry": "Bg", "relative_intensity": null, "raman_active": true, "kinetic_energy": "F 87%"}, {"frequency_cm-1": 121, "symmetry": "Au (∥ b)", "relative_intensity": 5, "raman_active": false, "kinetic_energy": "F 59%, Mn 35%"}, {"frequency_cm-1": 123, "symmetry": "Au (∥ b)", "relative_intensity": 0, "raman_active": false, "kinetic_energy": "F 51%, Ba 35%"}, {"frequency_cm-1": 124, "symmetry": "Bg", "relative_intensity": null, "raman_active": true, "kinetic_energy": "F 72%"}, {"frequency_cm-1": 125, "symmetry": "Bu (⊥ b)", "relative_intensity": 23, "raman_active": false, "kinetic_energy": "F 51%, Ba 39%"}, {"frequency_cm-1": 135, "symmetry": "Bg", "relative_intensity": null, "raman_active": true, "kinetic_energy": "F 70%, Ba 20%"}, {"frequency_cm-1": 135, "symmetry": "Au (∥ b)", "relative_intensity": 2, "raman_active": false, "kinetic_energy": "F 50%, Mn 44%"}, {"frequency_cm-1": 136, "symmetry": "Ag", "relative_intensity": null, "raman_active": true, "kinetic_energy": "F 84%", "motion": "shifts AlF₆ groups"}, {"frequency_cm-1": 142, "symmetry": "Bu (⊥ b)", "relative_intensity": 0, "raman_active": false, "kinetic_energy": "F 69%, Mn 23%", "motion": "turns AlF₆ groups"}, {"frequency_cm-1": 142, "symmetry": "Ag", "relative_intensity": null, "raman_active": true, "kinetic_energy": "F 86%"}, {"frequency_cm-1": 151, "symmetry": "Au (∥ b)", "relative_intensity": 25, "raman_active": false, "kinetic_energy": "F 59%, Mn 26%"}, {"frequency_cm-1": 156, "symmetry": "Ag", "relative_intensity": null, "raman_active": true, "kinetic_energy": "F 76%", "motion": "shifts AlF₆ groups"}, {"frequency_cm-1": 159, "symmetry": "Au (∥ b)", "relative_intensity": 0, "raman_active": false, "kinetic_energy": "F 74%"}, {"frequency_cm-1": 162, "symmetry": "Bu (⊥ b)", "relative_intensity": 17, "raman_active": false, "kinetic_energy": "F 56%, Mn 33%"}, {"frequency_cm-1": 164, "symmetry": "Bg", "relative_intensity": null, "raman_active": true, "kinetic_energy": "F 78%"}, {"frequency_cm-1": 165, "symmetry": "Ag", "relative_intensity": null, "raman_active": true, "kinetic_energy": "F 94%", "motion": "turns AlF₆ groups"}, {"frequency_cm-1": 171, "symmetry": "Au (∥ b)", "relative_intensity": 12, "raman_active": false, "kinetic_energy": "F 58%, Mn 36%"}, {"frequency_cm-1": 171, "symmetry": "Ag", "relative_intensity": null, "raman_active": true, "kinetic_energy": "Mn 49%, F 47%"}, {"frequency_cm-1": 179, "symmetry": "Bg", "relative_intensity": null, "raman_active": true, "kinetic_energy": "F 72%, Mn 15%"}, {"frequency_cm-1": 181, "symmetry": "Bu (⊥ b)", "relative_intensity": 6, "raman_active": false, "kinetic_energy": "F 55%, Mn 42%"}, {"frequency_cm-1": 182, "symmetry": "Au (∥ b)", "relative_intensity": 2, "raman_active": false, "kinetic_energy": "F 49%, Mn 49%"}, {"frequency_cm-1": 185, "symmetry": "Bu (⊥ b)", "relative_intensity": 2, "raman_active": false, "kinetic_energy": "F 74%, Mn 17%"}, {"frequency_cm-1": 185, "symmetry": "Bg", "relative_intensity": null, "raman_active": true, "kinetic_energy": "F 64%, Mn 18%"}, {"frequency_cm-1": 193, "symmetry": "Au (∥ b)", "relative_intensity": 2, "raman_active": false, "kinetic_energy": "F 78%"}, {"frequency_cm-1": 201, "symmetry": "Bu (⊥ b)", "relative_intensity": 5, "raman_active": false, "kinetic_energy": "F 63%, Mn 33%"}, {"frequency_cm-1": 202, "symmetry": "Ag", "relative_intensity": null, "raman_active": true, "kinetic_energy": "F 86%"}, {"frequency_cm-1": 207, "symmetry": "Bg", "relative_intensity": null, "raman_active": true, "kinetic_energy": "F 70%, Mn 23%"}, {"frequency_cm-1": 221, "symmetry": "Bu (⊥ b)", "relative_intensity": 2, "raman_active": false, "kinetic_energy": "F 95%", "motion": "bends AlF₆ groups"}, {"frequency_cm-1": 226, "symmetry": "Bg", "relative_intensity": null, "raman_active": true, "kinetic_energy": "F 98%", "motion": "bends AlF₆ groups"}, {"frequency_cm-1": 227, "symmetry": "Ag", "relative_intensity": null, "raman_active": true, "kinetic_energy": "F 93%", "motion": "bends AlF₆ groups"}, {"frequency_cm-1": 232, "symmetry": "Au (∥ b)", "relative_intensity": 14, "raman_active": false, "kinetic_energy": "F 76%, Mn 24%", "motion": "bends AlF₆ groups"}, {"frequency_cm-1": 235, "symmetry": "Au (∥ b)", "relative_intensity": 8, "raman_active": false, "kinetic_energy": "F 87%", "motion": "bends AlF₆ groups"}, {"frequency_cm-1": 238, "symmetry": "Bu (⊥ b)", "relative_intensity": 22, "raman_active": false, "kinetic_energy": "Mn 53%, F 45%"}, {"frequency_cm-1": 241, "symmetry": "Bg", "relative_intensity": null, "raman_active": true, "kinetic_energy": "F 90%", "motion": "bends AlF₆ groups"}, {"frequency_cm-1": 243, "symmetry": "Ag", "relative_intensity": null, "raman_active": true, "kinetic_energy": "F 96%", "motion": "bends AlF₆ groups"}, {"frequency_cm-1": 244, "symmetry": "Bg", "relative_intensity": null, "raman_active": true, "kinetic_energy": "F 92%", "motion": "bends AlF₆ groups"}, {"frequency_cm-1": 247, "symmetry": "Bu (⊥ b)", "relative_intensity": 5, "raman_active": false, "kinetic_energy": "F 80%, Mn 17%", "motion": "bends AlF₆ groups"}, {"frequency_cm-1": 247, "symmetry": "Au (∥ b)", "relative_intensity": 2, "raman_active": false, "kinetic_energy": "F 58%, Mn 38%"}, {"frequency_cm-1": 251, "symmetry": "Ag", "relative_intensity": null, "raman_active": true, "kinetic_energy": "F 98%", "motion": "bends AlF₆ groups"}, {"frequency_cm-1": 265, "symmetry": "Au (∥ b)", "relative_intensity": 2, "raman_active": false, "kinetic_energy": "F 84%", "motion": "bends AlF₆ groups"}, {"frequency_cm-1": 268, "symmetry": "Bu (⊥ b)", "relative_intensity": 3, "raman_active": false, "kinetic_energy": "F 74%, Mn 23%", "motion": "bends AlF₆ groups"}, {"frequency_cm-1": 299, "symmetry": "Ag", "relative_intensity": null, "raman_active": true, "kinetic_energy": "F 97%"}, {"frequency_cm-1": 305, "symmetry": "Bu (⊥ b)", "relative_intensity": 2, "raman_active": false, "kinetic_energy": "F 97%", "motion": "bends AlF₆ groups"}, {"frequency_cm-1": 309, "symmetry": "Au (∥ b)", "relative_intensity": 13, "raman_active": false, "kinetic_energy": "F 90%"}, {"frequency_cm-1": 311, "symmetry": "Bg", "relative_intensity": null, "raman_active": true, "kinetic_energy": "F 93%"}, {"frequency_cm-1": 316, "symmetry": "Bg", "relative_intensity": null, "raman_active": true, "kinetic_energy": "F 99%", "motion": "bends AlF₆ groups"}, {"frequency_cm-1": 322, "symmetry": "Bu (⊥ b)", "relative_intensity": 3, "raman_active": false, "kinetic_energy": "F 91%", "motion": "bends AlF₆ groups"}, {"frequency_cm-1": 329, "symmetry": "Au (∥ b)", "relative_intensity": 11, "raman_active": false, "kinetic_energy": "F 94%", "motion": "bends AlF₆ groups"}, {"frequency_cm-1": 332, "symmetry": "Ag", "relative_intensity": null, "raman_active": true, "kinetic_energy": "F 98%", "motion": "bends AlF₆ groups"}, {"frequency_cm-1": 336, "symmetry": "Ag", "relative_intensity": null, "raman_active": true, "kinetic_energy": "F 99%", "motion": "bends AlF₆ groups"}, {"frequency_cm-1": 337, "symmetry": "Bu (⊥ b)", "relative_intensity": 4, "raman_active": false, "kinetic_energy": "F 85%"}, {"frequency_cm-1": 340, "symmetry": "Bg", "relative_intensity": null, "raman_active": true, "kinetic_energy": "F 97%", "motion": "bends AlF₆ groups"}, {"frequency_cm-1": 342, "symmetry": "Au (∥ b)", "relative_intensity": 5, "raman_active": false, "kinetic_energy": "F 97%", "motion": "bends AlF₆ groups"}, {"frequency_cm-1": 343, "symmetry": "Bg", "relative_intensity": null, "raman_active": true, "kinetic_energy": "F 97%", "motion": "bends AlF₆ groups"}, {"frequency_cm-1": 352, "symmetry": "Ag", "relative_intensity": null, "raman_active": true, "kinetic_energy": "F 96%", "motion": "bends AlF₆ groups"}, {"frequency_cm-1": 357, "symmetry": "Au (∥ b)", "relative_intensity": 0, "raman_active": false, "kinetic_energy": "F 95%", "motion": "bends AlF₆ groups"}, {"frequency_cm-1": 364, "symmetry": "Bu (⊥ b)", "relative_intensity": 3, "raman_active": false, "kinetic_energy": "F 84%", "motion": "bends AlF₆ groups"}, {"frequency_cm-1": 367, "symmetry": "Ag", "relative_intensity": null, "raman_active": true, "kinetic_energy": "F 96%"}, {"frequency_cm-1": 369, "symmetry": "Au (∥ b)", "relative_intensity": 0, "raman_active": false, "kinetic_energy": "F 88%"}, {"frequency_cm-1": 376, "symmetry": "Bu (⊥ b)", "relative_intensity": 15, "raman_active": false, "kinetic_energy": "F 84%", "motion": "bends AlF₆ groups"}, {"frequency_cm-1": 378, "symmetry": "Bg", "relative_intensity": null, "raman_active": true, "kinetic_energy": "F 89%", "motion": "stretches Al–F antisymmetrically"}, {"frequency_cm-1": 381, "symmetry": "Bg", "relative_intensity": null, "raman_active": true, "kinetic_energy": "F 88%", "motion": "bends AlF₆ groups"}, {"frequency_cm-1": 381, "symmetry": "Ag", "relative_intensity": null, "raman_active": true, "kinetic_energy": "F 95%"}, {"frequency_cm-1": 384, "symmetry": "Bu (⊥ b)", "relative_intensity": 1, "raman_active": false, "kinetic_energy": "F 85%", "motion": "bends AlF₆ groups"}, {"frequency_cm-1": 387, "symmetry": "Au (∥ b)", "relative_intensity": 0, "raman_active": false, "kinetic_energy": "F 79%", "motion": "bends AlF₆ groups"}, {"frequency_cm-1": 390, "symmetry": "Bg", "relative_intensity": null, "raman_active": true, "kinetic_energy": "F 79%, Al 16%", "motion": "bends AlF₆ groups"}, {"frequency_cm-1": 400, "symmetry": "Bu (⊥ b)", "relative_intensity": 59, "raman_active": false, "kinetic_energy": "F 76%, Mn 16%", "motion": "stretches Mn–F"}, {"frequency_cm-1": 401, "symmetry": "Ag", "relative_intensity": null, "raman_active": true, "kinetic_energy": "F 82%, Al 17%", "motion": "bends AlF₆ groups"}, {"frequency_cm-1": 403, "symmetry": "Bg", "relative_intensity": null, "raman_active": true, "kinetic_energy": "F 84%, Al 15%", "motion": "bends AlF₆ groups"}, {"frequency_cm-1": 405, "symmetry": "Ag", "relative_intensity": null, "raman_active": true, "kinetic_energy": "F 89%", "motion": "bends AlF₆ groups"}, {"frequency_cm-1": 407, "symmetry": "Au (∥ b)", "relative_intensity": 8, "raman_active": false, "kinetic_energy": "F 79%, Al 18%", "motion": "bends AlF₆ groups"}, {"frequency_cm-1": 408, "symmetry": "Bu (⊥ b)", "relative_intensity": 22, "raman_active": false, "kinetic_energy": "F 77%, Al 17%", "motion": "bends AlF₆ groups"}, {"frequency_cm-1": 414, "symmetry": "Ag", "relative_intensity": null, "raman_active": true, "kinetic_energy": "F 91%", "motion": "bends AlF₆ groups"}, {"frequency_cm-1": 418, "symmetry": "Au (∥ b)", "relative_intensity": 0, "raman_active": false, "kinetic_energy": "F 98%", "motion": "stretches Al–F antisymmetrically"}, {"frequency_cm-1": 422, "symmetry": "Bu (⊥ b)", "relative_intensity": 2, "raman_active": false, "kinetic_energy": "F 78%", "motion": "stretches Mn–F"}, {"frequency_cm-1": 432, "symmetry": "Bg", "relative_intensity": null, "raman_active": true, "kinetic_energy": "F 84%", "motion": "stretches Mn–F"}, {"frequency_cm-1": 433, "symmetry": "Au (∥ b)", "relative_intensity": 3, "raman_active": false, "kinetic_energy": "F 85%", "motion": "stretches Mn–F"}, {"frequency_cm-1": 436, "symmetry": "Ag", "relative_intensity": null, "raman_active": true, "kinetic_energy": "F 86%"}, {"frequency_cm-1": 437, "symmetry": "Au (∥ b)", "relative_intensity": 0, "raman_active": false, "kinetic_energy": "F 83%", "motion": "bends AlF₆ groups"}, {"frequency_cm-1": 445, "symmetry": "Bu (⊥ b)", "relative_intensity": 3, "raman_active": false, "kinetic_energy": "F 89%", "motion": "stretches Al–F antisymmetrically"}, {"frequency_cm-1": 456, "symmetry": "Bg", "relative_intensity": null, "raman_active": true, "kinetic_energy": "F 92%"}, {"frequency_cm-1": 544, "symmetry": "Bu (⊥ b)", "relative_intensity": 4, "raman_active": false, "kinetic_energy": "F 73%, Al 26%", "motion": "stretches Al–F"}, {"frequency_cm-1": 545, "symmetry": "Bg", "relative_intensity": null, "raman_active": true, "kinetic_energy": "F 75%, Al 25%", "motion": "stretches Al–F"}, {"frequency_cm-1": 546, "symmetry": "Ag", "relative_intensity": null, "raman_active": true, "kinetic_energy": "F 79%, Al 20%", "motion": "stretches Al–F"}, {"frequency_cm-1": 546, "symmetry": "Au (∥ b)", "relative_intensity": 25, "raman_active": false, "kinetic_energy": "F 77%, Al 22%", "motion": "stretches Al–F"}, {"frequency_cm-1": 572, "symmetry": "Bg", "relative_intensity": null, "raman_active": true, "kinetic_energy": "F 67%, Al 33%", "motion": "stretches Al–F"}, {"frequency_cm-1": 573, "symmetry": "Bu (⊥ b)", "relative_intensity": 15, "raman_active": false, "kinetic_energy": "F 64%, Al 35%", "motion": "stretches Al–F antisymmetrically"}, {"frequency_cm-1": 573, "symmetry": "Ag", "relative_intensity": null, "raman_active": true, "kinetic_energy": "F 63%, Al 37%", "motion": "stretches Al–F antisymmetrically"}, {"frequency_cm-1": 575, "symmetry": "Au (∥ b)", "relative_intensity": 70, "raman_active": false, "kinetic_energy": "F 64%, Al 35%", "motion": "stretches Al–F antisymmetrically"}, {"frequency_cm-1": 581, "symmetry": "Bu (⊥ b)", "relative_intensity": 100, "raman_active": false, "kinetic_energy": "Al 50%, F 49%", "motion": "stretches Al–F antisymmetrically"}, {"frequency_cm-1": 613, "symmetry": "Ag", "relative_intensity": null, "raman_active": true, "kinetic_energy": "Al 54%, F 45%", "motion": "stretches Al–F antisymmetrically"}, {"frequency_cm-1": 614, "symmetry": "Au (∥ b)", "relative_intensity": 7, "raman_active": false, "kinetic_energy": "Al 58%, F 41%", "motion": "stretches Al–F antisymmetrically"}, {"frequency_cm-1": 621, "symmetry": "Bu (⊥ b)", "relative_intensity": 97, "raman_active": false, "kinetic_energy": "Al 58%, F 42%", "motion": "stretches Al–F antisymmetrically"}, {"frequency_cm-1": 621, "symmetry": "Bg", "relative_intensity": null, "raman_active": true, "kinetic_energy": "Al 58%, F 41%", "motion": "stretches Al–F antisymmetrically"}, {"frequency_cm-1": 642, "symmetry": "Ag", "relative_intensity": null, "raman_active": true, "kinetic_energy": "Al 60%, F 40%", "motion": "stretches Al–F antisymmetrically"}, {"frequency_cm-1": 648, "symmetry": "Bg", "relative_intensity": null, "raman_active": true, "kinetic_energy": "Al 56%, F 42%", "motion": "stretches Al–F antisymmetrically"}, {"frequency_cm-1": 653, "symmetry": "Au (∥ b)", "relative_intensity": 3, "raman_active": false, "kinetic_energy": "Al 59%, F 40%", "motion": "stretches Al–F antisymmetrically"}]}, "ground_state": {"method": "r²SCAN+U", "program": "dft", "energy_above_hull_meV_per_atom": 0, "magnetic_order": "ferrimagnetic"}, "notes_on_the_results": {"notes": ["The second strongest line, at 621 cm⁻¹, is 97% as strong as the strongest, so a small error could make them change places.", "The Born charges, as means over directions and each element's atoms, are 2.67 for Ba, 2.38 for Mn, 2.87 for Al and −1.13 for F. A line's dipole needn't follow from the mean Born charges, since their principal values run from −1.49 to −0.73 for F.", "The remaining notes are on the crystal's structure and ground state.", "Its opposed Mn moments are equal, as in an antiferromagnet, and it counts as ferrimagnetic only because no symmetry relates their sites."]}, "run_times": {"this_property": ["r²SCAN+U finite-difference Γ-point phonons with their ground state (40 atoms, 24 k-points, spin-polarised): 4.0 min on one H100 GPU.", "r²SCAN+U single point with Berry-phase polarisation, 36 runs (40 atoms, 50 k-points, spin-polarised): 3.0 to 8.4 min each on 16 vCPUs, summing to 3.1 h.", "r²SCAN+U single point with Berry-phase polarisation, 25 runs (40 atoms, 50 k-points, spin-polarised): 28 to 30 s each on one H100 GPU, summing to 12 min.", "HSE06 single point (40 atoms, 9 k-points, spin-polarised): 45 s on 16 vCPUs (AMD EPYC).", "HSE06 DFPT permittivity and Born charges with their ground state (40 atoms, 9 k-points, spin-polarised): 16 min on 32 vCPUs (AMD EPYC).", "Together these used 58 vCPU-hours and 16 min of an H100."]}}